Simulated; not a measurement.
{"formula": "Rb2TiSe3", "space_group": "P-1", "property": "electric field gradients and quadrupole couplings", "method": {"name": "r²SCAN+rVV10", "program": "dft", "known_error": "In our tests on 74 crystals, 83 quadrupole couplings of various elements lay typically 10% from the measured ones, and within 25% four times in five, though small ones can be far off."}, "notes": ["The gradients are for atoms at rest. Vzz is the tensor's principal value of largest size. A coupling is the size of eQVzz/h, for the isotope's tabulated quadrupole moment Q (Stone, IAEA, INDC(NDS)-0833, 2021). A site's number counts its element's sites in the structure's order.", "The remaining notes are on the crystal's structure and ground state.", "The gap in r²SCAN+rVV10 is typically 20 to 30% too narrow, by our tests."], "caution": "Some of these results are doubtful; see the notes after them.", "structure": {"cell": {"a": 7.121, "b": 7.641, "c": 8.923, "alpha": 72.8, "beta": 69.95, "gamma": 66.08}, "sites": [["Rb", "2i", 0.0867, 0.1954, 0.1373], ["Rb", "2i", 0.3467, 0.5449, 0.3117], ["Ti", "2i", 0.3701, 0.0562, 0.6809], ["Se", "2i", 0.1635, 0.3722, 0.7259], ["Se", "2i", 0.2759, 0.949, 0.491], ["Se", "2i", 0.3825, 0.8242, 0.918]], "relaxed_in": "r²SCAN+rVV10", "starting_structure": "a guess, made by putting other elements into another crystal's structure, and relaxing or resizing it with learned potentials"}, "values": {"sites": {"Rb1": {"Vzz_1e21_V_per_m2": 2.51, "asymmetry": 0.84, "isotope": "87Rb", "quadrupole_coupling_size_MHz": 8.1, "highest_NQR_line_MHz": 4.5}, "Rb2": {"Vzz_1e21_V_per_m2": -1.98, "asymmetry": 0.5, "isotope": "87Rb", "quadrupole_coupling_size_MHz": 6.4, "highest_NQR_line_MHz": 3.34}, "Ti": {"Vzz_1e21_V_per_m2": 4.66, "asymmetry": 0.33, "Vzz_axis": "at 87° to its shortest bond (to Se)", "isotope": "49Ti", "quadrupole_coupling_size_MHz": 27.8, "highest_NQR_line_MHz": 5.9}, "Se1": {"Vzz_1e21_V_per_m2": 5.68, "asymmetry": 0.28}, "Se2": {"Vzz_1e21_V_per_m2": -4.87, "asymmetry": 0.76}, "Se3": {"Vzz_1e21_V_per_m2": 5.55, "asymmetry": 0.34}}}, "ground_state": {"method": "r²SCAN+rVV10", "program": "dft", "energy_above_hull_meV_per_atom": 16, "magnetic_order": "none"}, "notes_on_the_results": {"notes": ["Where the asymmetry is near 1, Vzz's sign and axis say little.", "The remaining notes are on the crystal's structure and ground state.", "The crystal lies 16 meV per atom above another structure of this formula, one from Alexandria in space group C2/c."]}, "run_times": {"this_property": ["r²SCAN+rVV10 single point with electric field gradients (12 atoms, 120 k-points): 27 s on 16 vCPUs (Intel Xeon)."]}}